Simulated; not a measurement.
{"formula": "C15H15FN2O2", "space_group": "P-1", "property": "electric field gradients and quadrupole couplings", "method": {"name": "r²SCAN+rVV10", "program": "dft", "known_error": "In our tests on 74 crystals, 83 quadrupole couplings of various elements lay typically 10% from the measured ones, and within 25% four times in five, though small ones can be far off."}, "notes": ["The gradients are for atoms at rest. Vzz is the tensor's principal value of largest size. A coupling is the size of eQVzz/h, for the isotope's tabulated quadrupole moment Q (Stone, IAEA, INDC(NDS)-0833, 2021). A site's number counts its element's sites in the structure's order.", "Our tests had no ²H, and no ¹⁴N in a molecule. Where water or a CH₃, NH₃ or NH₄ group turns, a measured coupling is an average, and can be far smaller.", "The remaining notes are on the crystal's structure and ground state.", "In a crystal of molecules, the gap in r²SCAN+rVV10 was typically 35 to 45% narrower than by G₀W₀ in our tests."], "caution": "Some of these results are doubtful; see the notes after them.", "values": {"sites": {"C1": {"Vzz_1e21_V_per_m2": -0.53, "asymmetry": 0.86}, "C2": {"Vzz_1e21_V_per_m2": 0.73, "asymmetry": 0.91}, "C3": {"Vzz_1e21_V_per_m2": 1.45, "asymmetry": 0.63}, "C4": {"Vzz_1e21_V_per_m2": 2.27, "asymmetry": 0.45}, "C5": {"Vzz_1e21_V_per_m2": -3.4, "asymmetry": 0.68}, "C6": {"Vzz_1e21_V_per_m2": 2.49, "asymmetry": 0.99}, "C7": {"Vzz_1e21_V_per_m2": 2.7, "asymmetry": 0.15}, "C8": {"Vzz_1e21_V_per_m2": 3.05, "asymmetry": 0.05}, "C9": {"Vzz_1e21_V_per_m2": 2.34, "asymmetry": 0.18}, "C10": {"Vzz_1e21_V_per_m2": 2.28, "asymmetry": 0.23}, "C11": {"Vzz_1e21_V_per_m2": -4.47, "asymmetry": 0.82}, "C12": {"Vzz_1e21_V_per_m2": 1.56, "asymmetry": 0.27}, "C13": {"Vzz_1e21_V_per_m2": -3.84, "asymmetry": 0.07}, "C14": {"Vzz_1e21_V_per_m2": 4.92, "asymmetry": 0.04}, "C15": {"Vzz_1e21_V_per_m2": 1.52, "asymmetry": 0.11}, "H1": {"Vzz_1e21_V_per_m2": 2.61, "asymmetry": 0.01, "isotope": "2H", "quadrupole_coupling_size_MHz": 0.18, "highest_NQR_line_MHz": 0.136}, "H2": {"Vzz_1e21_V_per_m2": 2.72, "asymmetry": 0.01, "isotope": "2H", "quadrupole_coupling_size_MHz": 0.188, "highest_NQR_line_MHz": 0.141}, "H3": {"Vzz_1e21_V_per_m2": 2.91, "asymmetry": 0.07, "isotope": "2H", "quadrupole_coupling_size_MHz": 0.201, "highest_NQR_line_MHz": 0.155}, "H4": {"Vzz_1e21_V_per_m2": 2.74, "asymmetry": 0.08, "isotope": "2H", "quadrupole_coupling_size_MHz": 0.189, "highest_NQR_line_MHz": 0.146}, "H5": {"Vzz_1e21_V_per_m2": 3.26, "asymmetry": 0.14, "isotope": "2H", "quadrupole_coupling_size_MHz": 0.225, "highest_NQR_line_MHz": 0.177}, "H6": {"Vzz_1e21_V_per_m2": 2.76, "asymmetry": 0.01, "isotope": "2H", "quadrupole_coupling_size_MHz": 0.191, "highest_NQR_line_MHz": 0.143}, "H7": {"Vzz_1e21_V_per_m2": 2.82, "asymmetry": 0.07, "isotope": "2H", "quadrupole_coupling_size_MHz": 0.195, "highest_NQR_line_MHz": 0.149}, "H8": {"Vzz_1e21_V_per_m2": 2.92, "asymmetry": 0.07, "isotope": "2H", "quadrupole_coupling_size_MHz": 0.202, "highest_NQR_line_MHz": 0.155}, "H9": {"Vzz_1e21_V_per_m2": 2.75, "asymmetry": 0.09, "isotope": "2H", "quadrupole_coupling_size_MHz": 0.19, "highest_NQR_line_MHz": 0.147}, "H10": {"Vzz_1e21_V_per_m2": 3.39, "asymmetry": 0.19, "isotope": "2H", "quadrupole_coupling_size_MHz": 0.234, "highest_NQR_line_MHz": 0.187}, "H11": {"Vzz_1e21_V_per_m2": 2.78, "asymmetry": 0.03, "isotope": "2H", "quadrupole_coupling_size_MHz": 0.192, "highest_NQR_line_MHz": 0.146}, "H12": {"Vzz_1e21_V_per_m2": 2.8, "asymmetry": 0.09, "isotope": "2H", "quadrupole_coupling_size_MHz": 0.193, "highest_NQR_line_MHz": 0.15}, "H13": {"Vzz_1e21_V_per_m2": 2.74, "asymmetry": 0.08, "isotope": "2H", "quadrupole_coupling_size_MHz": 0.189, "highest_NQR_line_MHz": 0.146}, "H14": {"Vzz_1e21_V_per_m2": 2.76, "asymmetry": 0.04, "isotope": "2H", "quadrupole_coupling_size_MHz": 0.191, "highest_NQR_line_MHz": 0.145}, "H15": {"Vzz_1e21_V_per_m2": 2.75, "asymmetry": 0.03, "isotope": "2H", "quadrupole_coupling_size_MHz": 0.19, "highest_NQR_line_MHz": 0.144}, "O1": {"Vzz_1e21_V_per_m2": -13.5, "asymmetry": 0.32, "isotope": "17O", "quadrupole_coupling_size_MHz": 8.33, "highest_NQR_line_MHz": 2.45}, "O2": {"Vzz_1e21_V_per_m2": 15.6, "asymmetry": 0.5, "isotope": "17O", "quadrupole_coupling_size_MHz": 9.64, "highest_NQR_line_MHz": 2.77}, "N1": {"Vzz_1e21_V_per_m2": -6.86, "asymmetry": 0.38, "Vzz_axis": "at 86° to the line to its nearest atom, an H", "isotope": "14N", "quadrupole_coupling_size_MHz": 3.39, "highest_NQR_line_MHz": 2.86}, "N2": {"Vzz_1e21_V_per_m2": -7.85, "asymmetry": 0.08, "Vzz_axis": "towards a neighbouring C", "isotope": "14N", "quadrupole_coupling_size_MHz": 3.88, "highest_NQR_line_MHz": 2.98}, "F": {"Vzz_1e21_V_per_m2": 27.4, "asymmetry": 0.16}}}, "structure": {"cell": {"a": 6.904, "b": 8.38, "c": 11.544, "alpha": 91.02, "beta": 109.09, "gamma": 92.37}, "sites": [["C", "2i", 0.0183, 0.1807, 0.3381], ["C", "2i", 0.0485, 0.0464, 0.259], ["C", "2i", 0.0879, 0.0897, 0.7171], ["C", "2i", 0.1467, 0.2308, 0.8058], ["C", "2i", 0.1416, 0.3267, 0.3701], ["C", "2i", 0.1568, 0.845, 0.6323], ["C", "2i", 0.1539, 0.2234, 0.9278], ["C", "2i", 0.1913, 0.378, 0.7628], ["C", "2i", 0.202, 0.3588, 0.0053], ["C", "2i", 0.2424, 0.514, 0.839], ["C", "2i", 0.2455, 0.5017, 0.9588], ["C", "2i", 0.27, 0.9986, 0.698], ["C", "2i", 0.3708, 0.0868, 0.6244], ["C", "2i", 0.3765, 0.501, 0.3207], ["C", "2i", 0.4342, 0.9588, 0.82], ["H", "2i", 0.0039, 0.1342, 0.6268], ["H", "2i", 0.0016, 0.0773, 0.162], ["H", "2i", 0.1188, 0.1114, 0.9639], ["H", "2i", 0.1826, 0.3871, 0.6675], ["H", "2i", 0.1647, 0.6463, 0.5292], ["H", "2i", 0.2075, 0.0121, 0.285], ["H", "2i", 0.2023, 0.3533, 0.0989], ["H", "2i", 0.277, 0.6281, 0.806], ["H", "2i", 0.2667, 0.5941, 0.3096], ["H", "2i", 0.3629, 0.7884, 0.5453], ["H", "2i", 0.3602, 0.9018, 0.8799], ["H", "2i", 0.4465, 0.507, 0.2492], ["H", "2i", 0.4946, 0.5154, 0.4102], ["H", "2i", 0.5179, 0.068, 0.8661], ["H", "2i", 0.4582, 0.123, 0.1968], ["O", "2i", 0.1298, 0.428, 0.4452], ["O", "2i", 0.2723, 0.3459, 0.3054], ["N", "2i", 0.2397, 0.7506, 0.5687], ["N", "2i", 0.4568, 0.1536, 0.5678], ["F", "2i", 0.2916, 0.635, 0.0324]], "relaxed_in": "r²SCAN+rVV10", "starting_structure": "a measured one from the Crystallography Open Database"}, "ground_state": {"method": "r²SCAN+rVV10", "program": "dft", "energy_above_hull_meV_per_atom": 229, "magnetic_order": "none"}, "notes_on_the_results": {"notes": ["By Löwdin's projections, N1's p orbital along the axis of Vzz holds 1.64 electrons, and the two across it 1.29 each on average; N2's p orbital along the axis of Vzz holds 1.49 electrons, and the two across it 1.12 each on average. These counts move charge from anions to cations, so they compare only between sites with like neighbours, and to about 0.03 electron. In our tests such counts followed large changes of a gradient, but not always those of about 10%.", "Where the asymmetry is near 1, Vzz's sign and axis say little.", "The remaining notes are on the crystal's structure and ground state.", "Its volume ends 5% smaller than in the measured structure from which it began. The calculation leaves out thermal and zero-point expansion."]}, "run_times": {"this_property": ["r²SCAN+rVV10 single point with electric field gradients (70 atoms, 72 k-points): 20 s on 16 vCPUs (AMD EPYC).", "r²SCAN+rVV10 single point (70 atoms, 72 k-points): 77 s on 16 vCPUs (Intel Xeon).", "Together these used 26 vCPU-minutes."]}}